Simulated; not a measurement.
{"what": "Modifying a surface, as before an etch: added O, on Ge(110), with one H on each top Ge atom", "coverage": "12 O atoms in the cell, which is 8.8 per nm², or 2 for each (1×1) cell of the unreconstructed face", "series": "The coverage changes, through 1, 2, 6, 12, 24 and 36 in the cell.", "method": "Plane-wave PAW DFT in our DFT code, with a smooth cutoff centred on 570 eV, a Γ-centred 3×3 mesh, a dipole correction, and Gaussian smearing of 0.02 eV, extrapolated to zero. Slabs and gases were relaxed in r²SCAN+rVV10. RPBE, rev-vdW-DF2 and HSE06 are single points on the r²SCAN+rVV10 structures and lattice, and of those only rev-vdW-DF2 has dispersion. The cell keeps the untreated lattice, so a modified layer can be strained. Energies have no zero-point, thermal or spin–orbit terms, and none is a barrier. Each slab's energy had a search for lower electronic states, spin-polarised ones included (a lighter one in HSE06). Each gas is the lowest of a few shapes, in each functional's own lowest spin, which needn't be the measured ground state.", "starting_surface": "Ge₆₀H₂₄, over 135.8 Å². The slab was cut from the bulk crystal, with 5 atomic layers and an H-capped back. The lowest layer and its H are held.", "search": "Basin hopping with short anneals, on the learned potentials PET-MAD-XS and PET-MAD-S (1.6), which have no spin, tried 13,239 structures, with the added atoms on the surface, in its bonds and beneath it. The surface's own atoms could move, but none was added or lost. A structure didn't count if a molecule had come off, if two like added atoms had bonded, if one lay among the held atoms, or if it stood over 6 Å above the starting top. DFT calculated 14 of them and relaxed 3, with PET-MAD-S choosing the optimiser's steps. The lowest in this cell needn't be the real surface's form, nor one that it can reach.", "known_errors": "This kind's check against measurements passed for structures, and missed for energies and levels. In r²SCAN+rVV10, 25 bond lengths of adatoms on metals, Si and Ge were off by a mean 1.3% (0.03 Å), and the commonest site was right in all 30 layers, though for I on Ni(100) the lowest structure was a rebuilt one, and not the measured overlayer. It overbound H, O, Cl and I on metals by a mean 12% of the bond to the free atom (0.41 eV in 14 cases, against a mark of 8%), and by 28% in the four with a halogen. On those 14, rev-vdW-DF2 erred by 12% and RPBE by 5%. They take the lowest calculated coverage, which can be below the measured one. In r²SCAN+rVV10, eight changes of a work function, ionisation energy or electron affinity were off by a mean 38% (0.51 eV, against a mark of 25%), and 11 of 12 measured signs were right. The largest error was 87% (2.6 eV), for O on diamond, where the search found a rebuilt layer that the real surface needn't have. No binding energy was checked on a semiconductor. Against nine measured enthalpies of reactions among main-group gases, the bare electronic energies were off by a mean 2% (0.16 eV) in r²SCAN+rVV10, 8% in RPBE, 5% in rev-vdW-DF2 and 2% in HSE06. Against four of tungsten's fluorides, which also lack spin–orbit coupling, r²SCAN+rVV10 overbound by a mean 7% (0.9 eV). Removal energies haven't been checked against measurements, and aren't etch rates. They can jump by several eV between coverages, with how well the hole heals. Of about 1,600 whose remaining atoms another calculation also reached, a fifth were over 10% lower with the rest in its lowest known form. RPBE's removal energies can be far below the others'. In one test each on Si, TiN and HfO₂, relaxing the slabs in RPBE at its own volume raised them by 1, 5 and 19% (up to 0.65 eV), which closed under a fifth of that difference. A second search, twice as hard and from another seed, ended over 0.05 eV a cell above or below the first in 3 of 78 plain overlayers, and in 33 of 76 rebuilt layers. Those 33 differed by a median 3% of the mean reaction energy (0.04 eV), and four by over 10%. On the same structures and one k-point, VASP differed from our DFT code by a mean 0.7% in both 173 reaction energies (0.01 eV) and 100 removal energies (0.03 eV).", "lowest_structure_in_r²SCAN+rVV10": "The added atoms lie on the surface, and break none of its back bonds.", "reaction_energies_eV (negative is downhill)": [{"reaction": "1/2 O₂(g) → O(surface)", "mean_from_the_starting_surface": {"r²SCAN+rVV10": -2.74, "RPBE": -2.4, "rev-vdW-DF2": -2.72, "HSE06": -2.63}, "methods_on_its_sign": "they agree", "mean_from_6_to_12_in_the_cell": {"r²SCAN+rVV10": -2.71, "RPBE": -2.39, "rev-vdW-DF2": -2.69, "HSE06": -2.61}}, {"reaction": "O(g) → O(surface)", "mean_from_the_starting_surface": {"r²SCAN+rVV10": -5.58, "RPBE": -5.29, "rev-vdW-DF2": -5.8, "HSE06": -5.35}, "methods_on_its_sign": "they agree"}, {"reaction": "H₂O(g) → O(surface) + H₂(g)", "mean_from_the_starting_surface": {"r²SCAN+rVV10": -0.26, "RPBE": -0.04, "rev-vdW-DF2": -0.29, "HSE06": -0.02}, "methods_on_its_sign": "too near zero to tell"}], "taking_off_an_atom": {"about": "The energy to take one atom of the surface into the gas, alone or with ligands from within 5 Å. PET-MAD-S ranked up to 12 unlike atoms that have enough within that reach, mostly with only their own and the nearest others, and DFT relaxed what the easiest of those left behind. That had no further search, so each value is an upper bound on its reaction's energy in this cell. A lone atom was taken from a modified site. Bonds and moves are net changes, since a like atom can drop into the hole. Only these products were tried.", "from_this_surface": [{"leaves_as": "Ge(g)", "its_unpaired_electrons_in_r²SCAN+rVV10": 2, "energy_eV": {"r²SCAN+rVV10": 5.88, "RPBE": 4.51, "rev-vdW-DF2": 5.11, "HSE06": 5.64}, "methods_on_the_sign": "they agree", "bonds_cut": {"Ge–Ge": 3, "Ge–O": 1}, "net_bonds_gained_by_the_rest": {"Ge–O": 1}, "atoms_tried": 1, "largest_move_of_the_rest_Å": 1.91}, {"leaves_as": "GeO(g)", "its_unpaired_electrons_in_r²SCAN+rVV10": 0, "energy_eV": {"r²SCAN+rVV10": 4.34, "RPBE": 2.63, "rev-vdW-DF2": 3.36, "HSE06": 4.13}, "methods_on_the_sign": "they agree", "bonds_cut": {"Ge–Ge": 3, "O–H": 1}, "net_bonds_gained_by_the_rest": {"Ge–H": 1}, "its_ligands": "It had 1 of its 1 ligand already.", "atoms_tried": 2, "largest_move_of_the_rest_Å": 2.57, "doubts": ["Some of these results are doubtful; see the notes after them."], "notes_on_the_results": {"doubts": ["It has little or no gap in r²SCAN+rVV10, and the mesh was chosen for a slab with one."]}}], "from_the_starting_surface": [{"leaves_as": "GeH(g)", "its_unpaired_electrons_in_r²SCAN+rVV10": 1, "energy_eV": {"r²SCAN+rVV10": 5.27, "RPBE": 4.0, "rev-vdW-DF2": 4.51, "HSE06": 5.09}, "methods_on_the_sign": "they agree", "bonds_cut": {"Ge–Ge": 3}, "net_bonds_gained_by_the_rest": {"Ge–Ge": 2}, "its_ligands": "It had 1 of its 1 ligand already.", "atoms_tried": 2, "largest_move_of_the_rest_Å": 1.29, "doubts": ["Some of these results are doubtful; see the notes after them."], "notes_on_the_results": {"doubts": ["It has little or no gap in r²SCAN+rVV10, and the mesh was chosen for a slab with one."]}}]}, "the_modified_layer": {"about": "All in r²SCAN+rVV10, as means over each group. For the surface's own atoms, two numbers are the values before and after the modification. Bonds are judged by distance. A back bond joins two of the starting surface's atoms, other than H and terminal groups, and counts as broken once it's 25% longer or another atom has gone into it. ICOHP (more negative for a stronger covalent bond, and not a bond energy) and the bond order ICOBI come from our DFT code's own, still provisional projection, and compare only between bonds of the same elements. Bader's charges are left out where their basins are in doubt. Löwdin's depend on the projection, and show only trends.", "added_atoms": [{"atoms": "12 O, bonded to 1 Ge and 1 H", "height_over_those_Å": 0.65, "Bader_charge_e": -1.24, "Löwdin_charge_e": -0.7, "O–Ge": {"length_Å": 1.802, "ICOHP_eV": -7.0, "ICOBI": 0.8}, "O–H": {"length_Å": 0.987, "ICOHP_eV": -9.19, "ICOBI": 0.72}}], "lowest_and_highest_added_atom_over_the_starting_top_Å": [0.16, 0.16], "mean_distance_to_the_nearest_like_added_atom_Å": {"O": 2.74}, "the_surface's_atoms": [{"atoms": "12 Ge, bonded to 1 O of the added atoms", "rise_Å": 0.07, "Bader_charge_e": [0.31, 0.63], "change_of_Löwdin_charge_e": 0.38, "back_bonds_an_atom": {"before": 3.0, "kept": 3.0}, "kept_back_bonds": {"to": "Ge", "length_Å": [2.433, 2.458], "ICOHP_eV": [-5.32, -5.27], "ICOBI": [0.921, 0.845]}}], "broken_back_bonds_in_the_cell": 0}, "levels_eV": {"about": "The edges are the highest filled and lowest empty levels on the mesh, from the vacuum over the top face. The whole slab's are often states of its untreated back, so the upper half's take only levels with a third or more of their weight above about the starting slab's middle, and can jump by 1 eV or more as a level crosses that share. They are a thin slab's, which may be surface states, and aren't the bulk's ionisation energy or electron affinity.", "edges": {"r²SCAN+rVV10": {"before": {"whole_slab": [-4.43, -3.41], "upper_half": [-4.43, -3.41]}, "after": {"whole_slab": [-5.85, -4.84], "upper_half": [-5.85, -4.84]}}, "HSE06": {"before": {"whole_slab": [-4.59, -3.19], "upper_half": [-4.59, -3.19]}, "after": {"whole_slab": [-6.09, -4.7], "upper_half": [-6.09, -4.7]}}}, "rise_of_the_vacuum_level_over_the_held_atoms'_potential": {"r²SCAN+rVV10": 1.46, "RPBE": 1.34, "rev-vdW-DF2": 1.42, "HSE06": 1.55}}, "other_structures": {"others_that_r²SCAN+rVV10_relaxed_to_within_0.01_to_0.2_eV_a_cell": 1, "some_with_other_sites_or_bonds (which needn't be the next lowest)": [{"r²SCAN+rVV10_energy_above_this_one_eV_a_cell": 0.59, "added_atoms": "11 O bonded to 1 Ge and 1 H; 1 O bonded to 2 Ge. Broken bonds of the surface's own: 1."}]}, "structure": {"about": "Relaxed in r²SCAN+rVV10, in Cartesian Å, and without its 48 deepest atoms.", "cell": [[12.0, 0.0, 0.0], [0.0, 11.313, 0.0], [0.0, 0.0, 30.0]], "added": ["O 6.16 5.89 12.60", "O 4.17 4.01 12.60", "O 10.16 5.89 12.60", "O 8.17 4.01 12.60", "O 0.17 4.01 12.60", "O 2.17 5.89 12.60", "O 3.83 9.67 12.60", "O 7.83 9.67 12.60", "O 11.83 9.67 12.60", "O 5.84 0.23 12.60", "O 1.84 0.23 12.60", "O 9.83 0.23 12.60"], "others": ["H 7.40 4.63 12.66", "H 11.40 4.63 12.66", "H 3.40 4.63 12.66", "H 4.60 10.29 12.65", "H 5.40 5.27 12.65", "H 9.40 5.27 12.65", "H 0.60 10.29 12.65", "H 1.40 5.27 12.65", "H 8.60 10.29 12.65", "H 2.60 10.93 12.65", "H 10.60 10.93 12.65", "H 6.60 10.93 12.65", "Ge 6.01 7.07 11.25", "Ge 10.01 7.07 11.25", "Ge 4.01 2.83 11.25", "Ge 8.01 2.83 11.25", "Ge 2.01 7.07 11.25", "Ge 3.99 8.49 11.25", "Ge 7.99 8.49 11.25", "Ge 0.01 2.83 11.25", "Ge 11.99 8.49 11.25", "Ge 5.99 1.41 11.25", "Ge 1.99 1.41 11.25", "Ge 9.99 1.41 11.25", "Ge 3.99 4.23 9.22", "Ge 7.99 4.23 9.22", "Ge 11.99 4.23 9.22", "Ge 4.01 9.89 9.22", "Ge 5.99 5.67 9.22", "Ge 9.99 5.67 9.22", "Ge 8.01 9.89 9.22", "Ge 0.01 9.89 9.22", "Ge 1.99 5.67 9.22", "Ge 2.01 0.01 9.22", "Ge 6.01 0.01 9.22", "Ge 10.01 0.01 9.22"]}, "run_times": ["r²SCAN+rVV10 relaxation of the starting surface in our DFT code, with other functionals' single points (84 atoms): 1,181 s on 16 vCPUs (AMD EPYC).", "r²SCAN+rVV10 relaxations of a gas in our DFT code, with other functionals' single points, 7 runs (1 to 3 atoms): 29 to 800 s each on 8 vCPUs (AMD EPYC).", "relaxations with the treatment undone, on the learned potential PET-MAD-S (1.6): 32 s on 16 vCPUs (AMD EPYC).", "r²SCAN+rVV10 relaxations of the surfaces that products leave behind, in our DFT code, with other functionals' single points (82 atoms): 1,580 s on 16 vCPUs (AMD EPYC).", "HSE06 single points in our DFT code, from r²SCAN+rVV10's states, 2 runs (84 to 94 atoms): 108 to 162 s each on one H100.", "a look for atoms to remove, on the learned potential PET-MAD-S (1.6): 17 s on 16 vCPUs (Intel Xeon).", "basin hopping on the learned potentials PET-MAD-XS and PET-MAD-S (1.6), 2 runs (96 atoms): 1,964 to 2,249 s each on 16 vCPUs (AMD EPYC).", "r²SCAN+rVV10 relaxations of a coverage's candidates in our DFT code, with other functionals' single points (96 atoms): 4,524 s on 16 vCPUs (AMD EPYC).", "r²SCAN+rVV10 relaxations of the surfaces that products leave behind, in our DFT code, with other functionals' single points (94 atoms): 2,915 s on 32 vCPUs (AMD EPYC)."]}